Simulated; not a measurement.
{"film": "RhSi", "face": "MnP-type RhSi(011)", "precursor": "RhF6", "co_reactants": ["SiH2I2"], "about": "A calculated cycle of thermal atomic layer deposition (ALD), in growth on one face of the film itself, so it says nothing of nucleation on another material. Its values are calculated, and use a measurement only where they say so. The precursor and the process may never have been tried, and volatility wasn't calculated. * marks an adsorbed species, (g) a gas and (s) a solid. Formulas show which atoms are joined, and no multiple bonds.", "caveat": "In rev-vdW-DF2's tests of this slab with Cl, CO and an adatom, a finer k-mesh than the energies' moved an energy of adsorption by up to 0.02 eV (1.2%), and more held layers by 0.05 eV (3.8%), where the percentages are of those energies' mean size. The film is taken to be this form of the crystal, though it may grow in another, or be amorphous.", "series": ["Thermal ALD on MnP-type RhSi(011) with SiH2I2, in which the metal's precursor changes", "Thermal ALD on MnP-type RhSi(011) from RhF6, in which the co-reactant changes", "Thermal ALD from RhF6 and SiH2I2, in which the film or its face changes"], "conditions": "RhF6 at 10 Pa for 2 s, then SiH2I2 at 100 Pa for 10 s, each followed by 5 s in vacuum.", "method": {"slab": "The slab was cut from the crystal at rev-vdW-DF2's lattice (a = 5.570, b = 3.107, c = 6.393 Å), and is 7.0 Å thick, with its lowest 50% of atoms held and Si outermost. In rev-vdW-DF2 it had the lowest surface energy of 38 endings of 9 low-index faces that aren't polar, each in its smallest cell, at chemical potentials midway between those of the film's equilibria with its two neighbouring solids.", "dft": "Plane-wave PAW DFT in our DFT code. Each adsorbed fragment and each step was calculated alone on a slab about 11 to 14 Å wide. Learned potentials proposed poses and paths, and rev-vdW-DF2 gave the structures and the adsorbates' harmonic vibrations. r²SCAN+rVV10, optB88-vdW and RPBE are single points on those. optB88-vdW is close kin to rev-vdW-DF2, so their agreement shows little. RPBE has no dispersion, and can leave a molecule unbound on those structures, which acts as a false barrier to its landing, so its kinetics means little for bulky precursors.", "network": "The steps were listed by rule: the loss of each ligand, the scissions of small fragments, chosen transfers of H and of ligands, and the ways to volatile products. A step outside that list may be faster. A metal complex or silane that any of our cycles doses is taken only in the pose in which it lands, even where a step makes it on the face. Some have a form that is lower by 0.2 to about 2 eV, so such a step can be far too slow.", "rates": "Harmonic transition-state theory, on the adsorbates' own modes less a saddle's lowest, with those under 50 cm⁻¹ raised to that, and ideal gases with their full entropy. There's no tunnelling, and equivalent paths count once. Diffusion and a molecule's landing in its adsorbed state are assumed to have no barrier. An atom joins or leaves a solid, with no barrier, as a bare adatom. On a flat face a lone one usually lies well above the solid, so the last ligand may leave more easily at a real step or island. A metal atom can also do so with one of the face's O, as at a kink, and in a further run with one halogen. Either can give etching, which may or may not be real. Where DFT's layers of a compound film's own elements, or of Al or Zn, gather into islands, atoms also pass straight between those and the solids, which can speed etching as well as growth, though a step's values are a lone adatom's. Other atoms first have to leave theirs.", "simulation": "Our own mean-field rate equations, with 15 sites a nm² and nothing fitted to measurements, ran from the clean face for up to 100 cycles. Residues can go on building up for thousands, so even a growth that isn't marked as still changing may later fall, or stop. By-products never return, one with a metal, Si or B but no C or H leaves no faster than its vapour pressure in that functional allows (where it isn't also a reactant, and the calculated solids and 100 Pa of O2 can make it up; RPBE's is often many powers of ten above the others', and can give false etching), and the face keeps its structure. In a cycle, residues stay on top and block the face, and a solid that their chemical potentials favour is only noted. The precursor was also run by itself, on the steps that all its cycles on this face share, and once more with its metal's carbides, nitrides, oxides and phosphides free to grow and one atomic layer of the film within reach. Any carbon of its own can also become graphite, with no barrier, in a third such run, and in no other. In those three its own O, and its N except on a nitride, are crowded as its other fragments are. No other solid has a surface of its own, so the model can miss the growth of an oxide that ends a real window. The cycles ended sooner only where they repeated exactly, or were very slow to integrate. Any others are marked as still changing if their deposit varied by over 5% plus 0.005 atoms a nm² in the last 30, unless they swing. A swing's mean can depend on the time steps. The metal and each calculated compound of the film's two elements can grow, with no barrier to nucleation or to mixing, though a bare metal atom reaches a compound only through its pure solid, and one atomic layer of the earlier film can react in each cycle, or in the whole of a reactant's run by itself. Many windows rest on that depth. Si or B that nothing takes up stays adsorbed, so its dose limits itself by assumption. Bare foreign adatoms that are under 1e-20 a site name no solid, unless the face also holds islands of them, or bare carbon chains.", "crowding": "A fragment's binding weakens as in DFT's layers of it, or of one with the same two or more atoms other than H, and steeply beyond the densest, which a small cell can make too sharp for a large ligand. Any other, and NH3, is raised by the layer's spreading pressure times its van der Waals footprint, and if it's volatile by at most its binding. Any attraction in DFT's layers is left out, unless single atoms gather into islands. A gas with a calculated vapour pressure counts as volatile above 1e-4 Pa, a sharp switch that can itself start or stop the growth. Only this cycle's own layers lend their curves, so another cycle on this face may crowd the same fragment differently. A molecule that may lie on top of the layer takes almost no room, so one that evaporates slowly can pile up past a layer. A metal complex's saddle is raised as its reactants are, and any other by the mean of its two sides. There are no hydrogen bonds between unlike species, so NH3 and H2O are hindered too much. In 5678 of our rev-vdW-DF2 calculations of a fragment or a saddle in a layer of another, made after this rule was chosen, the mean rise was 0.52 eV, and 0.80 eV by this rule, whose mean error was 0.50 eV (77% of the rises' mean size). 40% of those layers were of O, CO, Cl or F, and 75% on pure metals. A full layer can jam, since a step's products need their whole size in it, which can give a false lack of growth. Growth can be very sensitive to those sizes: making one residue 7% smaller cut one cycle's a hundredfold, and giving fragments that differ only in H their own sizes, in place of one, moved some onsets by over 200 K, in several functionals alike. The model also assumes that H crowds only H, that bare metal atoms crowd only each other, that a co-reactant's own O, N, halogen, Si, B, Al or Zn species crowd only each other (but for O beside a halide or oxide precursor), and that all the rest crowd each other. In DFT's layers those groups do crowd each other. The assumption stands in for a real layer's defects and for reactions on top of it, so the groups' amounts can add up to more than a real face holds. One further run has a single group."}, "checks_against_measurements": ["This model missed our pass mark against published processes (70% of each outcome right, and temperatures within 50 K, better than guessing their median and 75% in order). So did an earlier version, whose cases guided its changes. It ran at its own doses, on flat faces, and is fitted to no case, but wasn't built blind to any. Growth counted, self-limited or not, at any temperature that the paper tried, unless one foreign solid stayed favoured. The figures are rev-vdW-DF2's. Its new cases are too few for a pass. Of 6 processes that grew the metal, it grew it in 3, but all of those are just old cases with one more dose. In 6 that grew an oxide or a nitride, it grew no metal, but nothing else either. For 7 precursors, its temperatures of decomposition were a mean 219 K from the published ones (42% of the absolute temperature; +162 K with its sign), or 120 K (23%; +40 K) if their carbon can become graphite, against 85 K for guessing their median. Many of the published ones are only upper bounds, and one is disputed. On the old cases, which are no test of the changes, it grew the metal in 19 of the 24 that did (RPBE in 4, and rev-vdW-DF2 in 2 if every adsorbate crowds every other), and wrongly in 3 of the 11 that didn't. It was off by 78 K (16%; +58 K) in 18 lowest reported temperatures of growth, against 47 K for guessing, and by 267 K (50%; +255 K) in 8 of decomposition, or 126 K (24%; +37 K) with graphite, against 86 K. Temperatures outside 50 to 650 °C count as those ends, and without graphite 9 of the 15 precursors didn't decompose below 650 °C. Most of the processes that grew the metal burn the ligands of Ru, Rh or Ir, and none confirms the model's growth from a chloride, or of a silicide or an aluminide.", "Against the tabulated enthalpies of 26 whole reactions of 12 precursors (halides, carbonyls and RuO₄), for each molecule of precursor, the mean absolute error was 1.57 eV (47% of the mean size) in rev-vdW-DF2, 1.59 (47%) in r²SCAN+rVV10, 1.94 (57%) in optB88-vdW and 1.76 (52%) in RPBE. Every one was too far uphill in every method, so the methods' spread doesn't show this error. VASP repeated three of them in all but RPBE, and was a further 0.05 to 0.36 eV uphill (2% to 13% of the error). In rev-vdW-DF2, 93 differences between them of over 0.3 eV (5.1 on average) were 15% off, and 95% had the right sign. So rev-vdW-DF2 missed our pass mark (0.5 eV and 15%). For 3 that burn two precursors' ligands, the mean absolute error was 5.53 eV (8.9% of the mean size) in rev-vdW-DF2, 4.46 (7.1%) in r²SCAN+rVV10, 5.67 (9.1%) in optB88-vdW and 4.88 (7.8%) in RPBE. So rev-vdW-DF2 missed our pass mark (the same).", "Against 15 barriers of small molecules on Ru, Rh, Ir and NiAl, derived from measurements (three are those of functionals that match molecular beams, one of them RPBE), the mean absolute error was 0.41 eV (46% of the mean size) in rev-vdW-DF2, 0.50 (55%) in r²SCAN+rVV10, 0.35 (39%) in optB88-vdW and 0.16 (18%) in RPBE. On average rev-vdW-DF2 put the 7 from the gas 0.56 eV (77%) too low, the 5 splittings on the surface 0.29 eV (31%) too low and the 3 recombinations 0.28 eV (22%) too high. In rev-vdW-DF2, 29 differences between them of over 0.2 eV (0.87 on average) were 58% off, and 86% had the right sign. So rev-vdW-DF2 missed our pass mark (0.2 eV and 25%, with differences under 50% off and 85% right in sign). RPBE met it. Trends between faces are barely tested. No measured case had a halogen, a precursor or a large ligand, or was on Mo or a silicide.", "Against 9 binding energies of H, O and small molecules on Ru, Rh and Ir, derived from measurements, the mean absolute error was 0.33 eV (29% of the mean size) in rev-vdW-DF2, 0.49 (43%) in r²SCAN+rVV10, 0.33 (29%) in optB88-vdW and 0.29 (25%) in RPBE. In rev-vdW-DF2, all of them were too strong. RPBE's error is mostly that of NH₃ and two alkanes, which it binds too weakly or not at all. In rev-vdW-DF2, 7 differences between them of over 0.2 eV (0.61 on average) were 25% off, and 100% had the right sign. So rev-vdW-DF2 missed our pass mark (0.2 eV and 25%, with differences under 50% off and 85% right in sign). Trends between faces are barely tested. No measured case had a halogen, a precursor or a large ligand, or was on Mo or a compound."], "this_network": {"fragments": 49, "steps": {"with a saddle": 50, "with no saddle on their lowest proposed path": 9, "with an estimated top": 7, "dropped, since a fragment of theirs falls apart by itself": 3}, "layers": 8}, "how_steps_are_given": "Each functional's list is the reaction energy and the barrier (electronic, in eV), and log10 of the rate constant per second at 200, 300 and 400 °C. All are for the bare face, and count from reactants that lie apart, so crowding changes them. A rate is the constant times each reactant's coverage, and a landing's is for one site at its dose's pressure. The bonds and the prefactor are rev-vdW-DF2's, and the prefactor goes with the electronic barrier at 300 °C. The lists of fastest steps rank only scissions, chosen transfers and desorption, and not additions or most other reverse steps, which may be faster.", "cycle": {"simulation": "rev-vdW-DF2's at 350 °C", "outcome": "self-limited growth; a dose converts or removes nearly all of the main solid within reach, so the amounts may depend on that assumed depth", "its last cycle's balance for each Rh atom, to two figures, without traces but with side reactions, which an endless supply of gas can make huge": "3 RhF6(g) + 4.9 SiH2I2(g) → 0.1 Rh3Si4(s) + 0.7 RhSi(s) + 1.9 RhF5(g) + 0.11 RhF4(g) + 1.9 SiF4(g) + 1.6 SiI4(g) + 0.26 SiF2(g) + 0.045 SiI2(g) + 4.8 H2(g) + 1.5 I2(g) + 0.23 HI(g)", "doubt": "For its gases to leave at 350 °C, the model's crowding has to weaken their binding: RhF5's by at least 4.3 eV and SiI4's by at least 1.1 eV. On a real face they may stay, or react in another way.", "route": "One closed route along that cycle's net flows, for one unit of RhSi. Others run beside it, so its net reaction needn't be the balance.", "net": {"reaction": "RhF6(g) + 5 SiH2I2(g) → RhSi(s) + 3/2 SiF4(g) + 5/2 SiI4(g) + 5 H2(g)", "electronic energy, and free energy at 200, 300 and 400 °C with each gas at 1 bar, in eV": {"rev-vdW-DF2": [-16.8, -17.97, -18.18, -18.41], "r²SCAN+rVV10": [-17.35, -18.52, -18.73, -18.96], "optB88-vdW": [-16.62, -17.78, -18.0, -18.22], "RPBE": [-15.56, -16.73, -16.94, -17.17]}, "agreement": "The functionals agree on the sign at 300 °C, where they differ by up to 1.79 eV, or 10% of its mean size.", "by_other_methods": {"about": "Enthalpy at 298 K, partly from measurement. The gases and the solid's free atoms are in each method, in Gaussians, with rev-vdW-DF2's vibrations. The atoms condense by their elements' measured enthalpies of sublimation (CRC Handbook, 2000), and a compound forms from its elements in rev-vdW-DF2. It has no spin–orbit coupling, whose lowering of a heavy atom would put deposition further downhill. No rate or simulation uses it. Against the tabulated enthalpies of 12 reductions of gaseous halides and oxides by H₂, the mean absolute error was 0.46 eV (20% of the mean size) in ωB97M-V, 0.55 (23%) in ωB97M(2) and 0.35 (15%) in CCSD(T). So ωB97M-V missed our pass mark (0.5 eV and 15%). On the 26 reactions by which the slabs' methods were checked, the mean absolute error was 0.72 eV (21% of the mean size) in ωB97M-V, 0.85 (25%) in ωB97M(2) and 0.32 (9.4%) in CCSD(T). On the 3 that burn ligands, the mean absolute error was 1.68 eV (2.7% of the mean size) in ωB97M-V, 1.68 (2.7%) in ωB97M(2) and 0.32 (2.1%) in CCSD(T) (on the 1 that gave a value). No scored case had Rh or Ir.", "enthalpy_at_25_°C_eV": {"CCSD(T)": -20.76, "ωB97M-V": -20.2, "ωB97M(2)": -19.48}}}, "doses": [{"dose": "RhF6", "sum": "RhF6(g) + 3/2 Si* → Rh(s) + 3/2 SiF4(g)", "steps": [{"step": "RhF6(g) → RhF6*", "rev-vdW-DF2": [-6.28, 0.0, 3.7, 3.7, 3.7], "r²SCAN+rVV10": [-6.87, 0.0, 3.7, 3.7, 3.7], "optB88-vdW": [-6.59, 0.0, 3.7, 3.7, 3.7], "RPBE": [-5.44, 0.0, 3.7, 3.7, 3.7]}, {"step": "RhF6* → RhF5* + F*, with no saddle by assumption", "note": "Many starts of RhF6* fell apart as they relaxed on the learned potential PET-MAD, so the simulation lets it split and rejoin with no saddle, beside any path that has one. DFT didn't test that.", "reaction_energy_eV": {"rev-vdW-DF2": -2.76, "r²SCAN+rVV10": -3.01, "optB88-vdW": -2.75, "RPBE": -2.4}}, {"step": "RhF5* → RhF4* + F*", "note": "In DFT further bonds parted beyond its top.", "rev-vdW-DF2": [-2.28, 0.07, 11.7, 11.8, 11.9], "r²SCAN+rVV10": [-2.4, 0.14, 11.0, 11.2, 11.4], "optB88-vdW": [-2.3, 0.06, 11.8, 11.9, 12.0], "RPBE": [-2.24, 0.08, 11.6, 11.7, 11.8], "bonds_at_the_saddle": "Rh–F 2.19 Å", "log10_prefactor": 12.4}, {"step": "RhF4* → RhF3* + F*", "note": "In DFT further bonds parted beyond its top.", "rev-vdW-DF2": [-1.14, 0.04, 12.0, 12.0, 12.1], "r²SCAN+rVV10": [-1.02, 0.11, 11.2, 11.4, 11.5], "optB88-vdW": [-1.05, 0.03, 12.1, 12.1, 12.2], "RPBE": [-1.53, 0.05, 11.9, 11.9, 12.0], "bonds_at_the_saddle": "Rh–F 2.17 Å", "log10_prefactor": 12.4}, {"step": "RhF3* → Rh* + 3 F*", "note": "In DFT further bonds parted beyond its top. No minimum was found for RhF2*, whose pieces stand for it.", "rev-vdW-DF2": [-3.72, 0.05, 12.6, 12.6, 12.7], "r²SCAN+rVV10": [-3.7, 0.1, 12.1, 12.2, 12.3], "optB88-vdW": [-3.78, 0.04, 12.6, 12.7, 12.7], "RPBE": [-3.64, 0.01, 12.9, 13.0, 13.0], "bonds_at_the_saddle": "Rh–F 2.26 Å", "log10_prefactor": 13.1}, {"step": "Si* + F* → SiF*", "times": "3/2", "rev-vdW-DF2": [0.32, 0.94, 2.8, 4.5, 5.8], "r²SCAN+rVV10": [0.34, 1.12, 0.9, 3.0, 4.5], "optB88-vdW": [0.36, 0.93, 2.9, 4.7, 5.9], "RPBE": [0.29, 1.13, 0.8, 2.9, 4.4], "bonds_at_the_saddle": "F–Si 1.75 Å", "log10_prefactor": 12.8}, {"step": "SiF* + F* → SiF2*", "times": "3/2", "rev-vdW-DF2": [-0.12, 0.36, 8.6, 9.3, 9.7], "r²SCAN+rVV10": [-0.19, 0.39, 8.3, 9.0, 9.5], "optB88-vdW": [-0.12, 0.36, 8.6, 9.3, 9.7], "RPBE": [0.07, 0.57, 6.4, 7.4, 8.2], "bonds_at_the_saddle": "F–Si 2.29 Å", "log10_prefactor": 12.4}, {"step": "SiF2* + F* → SiF3*", "times": "3/2", "rev-vdW-DF2": [0.37, 0.48, 7.2, 8.1, 8.8], "r²SCAN+rVV10": [0.34, 0.5, 7.1, 8.0, 8.7], "optB88-vdW": [0.34, 0.5, 7.1, 8.0, 8.7], "RPBE": [0.42, 0.59, 6.1, 7.2, 8.0], "bonds_at_the_saddle": "Si–F 1.95 Å", "log10_prefactor": 12.4}, {"step": "SiF3* + F* → SiF4*", "times": "3/2", "rev-vdW-DF2": [1.02, 1.72, -5.6, -2.5, -0.2], "r²SCAN+rVV10": [1.1, 1.78, -6.3, -3.0, -0.7], "optB88-vdW": [1.0, 1.74, -5.9, -2.7, -0.4], "RPBE": [0.69, 1.73, -5.8, -2.6, -0.3], "bonds_at_the_saddle": "F–Si 1.73 Å", "log10_prefactor": 12.6}, {"step": "SiF4* → SiF4(g)", "times": "3/2", "rev-vdW-DF2": [0.23, 0.23, 12.8, 13.1, 13.1], "r²SCAN+rVV10": [0.3, 0.3, 12.1, 12.4, 12.7], "optB88-vdW": [0.32, 0.32, 11.9, 12.3, 12.6], "RPBE": [-0.1, 0.0, 13.0, 13.1, 13.1], "log10_prefactor": 15.1}, {"step": "Rh* → Rh(s)", "reaction_energy_eV": {"rev-vdW-DF2": -0.7, "r²SCAN+rVV10": -0.77, "optB88-vdW": -0.65, "RPBE": -0.54}}]}, {"dose": "SiH2I2", "sum": "Rh(s) + 5 SiH2I2(g) → RhSi(s) + 5/2 SiI4(g) + 5 H2(g) + 3/2 Si*", "steps": [{"step": "SiH2I2(g) → SiH2I2*", "times": "5", "rev-vdW-DF2": [-0.77, 0.0, 4.7, 4.6, 4.6], "r²SCAN+rVV10": [-0.83, 0.0, 4.7, 4.6, 4.6], "optB88-vdW": [-0.83, 0.0, 4.7, 4.6, 4.6], "RPBE": [0.29, 0.29, -2.6, -1.9, -1.4]}, {"step": "SiH2I2* → SiHI2* + H*", "times": "5", "rev-vdW-DF2": [-1.41, 0.04, 12.0, 12.1, 12.1], "r²SCAN+rVV10": [-1.56, 0.05, 11.9, 12.0, 12.1], "optB88-vdW": [-1.31, 0.07, 11.7, 11.9, 11.9], "RPBE": [-1.32, 0.0, 13.0, 12.9, 12.9], "bonds_at_the_saddle": "Si–H 1.56 Å", "log10_prefactor": 12.5}, {"step": "SiHI2* → SiI2* + H*", "times": "5/2", "rev-vdW-DF2": [-0.2, 0.34, 10.2, 10.8, 11.2], "r²SCAN+rVV10": [-0.15, 0.4, 9.5, 10.2, 10.7], "optB88-vdW": [-0.23, 0.36, 9.9, 10.5, 11.0], "RPBE": [-0.15, 0.34, 10.2, 10.7, 11.2], "bonds_at_the_saddle": "Si–H 2.43 Å", "log10_prefactor": 13.7}, {"step": "SiHI2* → SiHI* + I*", "times": "5/2", "rev-vdW-DF2": [-0.31, 0.02, 12.4, 12.5, 12.5], "r²SCAN+rVV10": [-0.26, 0.03, 12.3, 12.4, 12.4], "optB88-vdW": [-0.3, 0.01, 12.5, 12.6, 12.6], "RPBE": [-0.16, 0.07, 11.9, 12.1, 12.2], "bonds_at_the_saddle": "Si–I 2.71 Å", "log10_prefactor": 12.7}, {"step": "SiHI* → SiI* + H*", "times": "5/2", "rev-vdW-DF2": [0.15, 0.3, 10.1, 10.5, 10.9], "r²SCAN+rVV10": [0.16, 0.41, 8.9, 9.5, 10.0], "optB88-vdW": [0.11, 0.3, 10.0, 10.5, 10.8], "RPBE": [-0.13, 0.41, 8.9, 9.5, 10.0], "bonds_at_the_saddle": "Si–H 1.97 Å", "log10_prefactor": 13.1}, {"step": "SiI* → Si* + I*", "times": "5/2", "rev-vdW-DF2": [-0.35, 0.13, 10.8, 11.1, 11.2], "r²SCAN+rVV10": [-0.31, 0.17, 10.4, 10.7, 11.0], "optB88-vdW": [-0.34, 0.15, 10.7, 10.9, 11.1], "RPBE": [-0.01, 0.21, 10.0, 10.4, 10.7], "bonds_at_the_saddle": "Si–I 2.67 Å", "log10_prefactor": 12.2}, {"step": "SiI2* + 2 I* → SiI4(g)", "times": "5/2", "note": "No minimum was found for SiI4*, whose pieces stand for it.", "rev-vdW-DF2": [3.36, 3.36, -18.4, -12.3, -8.1], "r²SCAN+rVV10": [3.45, 3.45, -19.3, -13.1, -8.8], "optB88-vdW": [3.3, 3.3, -17.7, -11.8, -7.7], "RPBE": [1.4, 1.4, 2.5, 4.9, 6.6], "log10_prefactor": 17.2}, {"step": "2 H* → H2*", "times": "5", "note": "Its top is the highest of several saddles.", "rev-vdW-DF2": [0.52, 0.73, 6.4, 7.7, 8.5], "r²SCAN+rVV10": [0.69, 0.84, 5.3, 6.7, 7.7], "optB88-vdW": [0.55, 0.88, 4.9, 6.4, 7.5], "RPBE": [0.46, 0.84, 5.3, 6.7, 7.7], "bonds_at_the_saddle": "H–H 1.30 Å", "log10_prefactor": 14.1}, {"step": "H2* → H2(g)", "times": "5", "rev-vdW-DF2": [0.05, 0.05, 11.7, 11.7, 11.6], "r²SCAN+rVV10": [0.05, 0.05, 11.7, 11.7, 11.6], "optB88-vdW": [0.07, 0.07, 11.6, 11.5, 11.5], "RPBE": [-0.01, 0.0, 12.4, 12.3, 12.1], "log10_prefactor": 12.2}, {"step": "2 Rh(s) + Si* → Rh2Si(s)", "times": "1/2", "reaction_energy_eV": {"rev-vdW-DF2": -1.73, "r²SCAN+rVV10": -1.98, "optB88-vdW": -1.63, "RPBE": -1.75}}, {"step": "3/5 Rh2Si(s) + Si* → 2/5 Rh3Si4(s)", "times": "5/6", "reaction_energy_eV": {"rev-vdW-DF2": -0.3, "r²SCAN+rVV10": -0.43, "optB88-vdW": -0.28, "RPBE": -0.3}}, {"step": "Rh3Si4(s) → 3 RhSi(s) + Si*", "times": "1/3", "reaction_energy_eV": {"rev-vdW-DF2": -0.31, "r²SCAN+rVV10": -0.2, "optB88-vdW": -0.33, "RPBE": -0.3}}]}]}, "competing_reactions": {"fastest_steps_of_each_reactant_and_ligand": {"RhF6*": [{"step": "RhF6* → RhF5* + F*, with no saddle by assumption", "values": "as above"}, {"step": "RhF6* + Si* → RhF5* + SiF*", "note": "Its top isn't a converged saddle, but is held where a learned potential's was.", "rev-vdW-DF2": [-2.44, 0.0, 12.9, 12.8, 12.8], "r²SCAN+rVV10": [-2.67, 0.0, 13.0, 13.0, 13.0], "optB88-vdW": [-2.39, 0.01, 12.6, 12.6, 12.6], "RPBE": [-2.11, 0.1, 11.6, 11.8, 11.9], "log10_prefactor": 12.8}, {"step": "RhF6* → RhF5* + F*", "rev-vdW-DF2": [-2.76, 0.21, 10.6, 11.0, 11.3], "r²SCAN+rVV10": [-3.01, 0.15, 11.2, 11.5, 11.7], "optB88-vdW": [-2.75, 0.18, 10.9, 11.3, 11.5], "RPBE": [-2.4, 0.24, 10.3, 10.8, 11.1], "bonds_at_the_saddle": "Rh–F 2.60 Å", "log10_prefactor": 12.8}, {"step": "RhF6* → RhF6(g)", "rev-vdW-DF2": [6.28, 6.28, -50.5, -39.0, -31.0], "r²SCAN+rVV10": [6.87, 6.87, -56.8, -44.2, -35.4], "optB88-vdW": [6.59, 6.59, -53.8, -41.7, -33.3], "RPBE": [5.44, 5.44, -41.5, -31.6, -24.7], "log10_prefactor": 16.2}], "SiH2I2*": [{"step": "SiH2I2* → SiHI2* + H*", "values": "as above"}, {"step": "SiH2I2* → SiH2I2(g)", "rev-vdW-DF2": [0.77, 0.77, 9.0, 10.3, 11.2], "r²SCAN+rVV10": [0.83, 0.83, 8.4, 9.8, 10.8], "optB88-vdW": [0.83, 0.83, 8.4, 9.8, 10.8], "RPBE": [-0.29, 0.0, 13.0, 13.1, 13.1], "log10_prefactor": 17.1}, {"step": "SiH2I2* → SiH2I* + I*", "rev-vdW-DF2": [-1.65, 0.47, 7.8, 8.7, 9.3], "r²SCAN+rVV10": [-1.75, 0.56, 6.8, 7.9, 8.6], "optB88-vdW": [-1.5, 0.48, 7.6, 8.6, 9.2], "RPBE": [-1.39, 0.63, 6.1, 7.3, 8.1], "bonds_at_the_saddle": "Si–I 2.59 Å", "log10_prefactor": 12.8}]}, "the_precursor_alone": {"about": "One dose and purge of the precursor on the clean face at 400 °C, in rev-vdW-DF2's simulation.", "gases_given_off_less_taken_up_per_nm2": {"RhF6(g)": -25, "RhF5(g)": 20, "SiF4(g)": 7.5, "RhF4(g)": 1.2, "F(g)": 0.01, "F2(g)": 0.0069}, "left_on_each_nm2": {"F*": 19, "Rh*": 0.093}, "doubt": "For its gases to leave at 400 °C, the model's crowding has to weaken their binding: RhF5's by at least 4.1 eV and RhF4's by at least 3.3 eV. On a real face they may stay, or react in another way.", "one_of_its_routes": "RhF6(g) → RhF5(g) + F*", "steps": [{"step": "RhF6(g) → RhF6*", "values": "as above"}, {"step": "RhF6* → RhF5* + F*, with no saddle by assumption", "values": "as above"}, {"step": "RhF5* → RhF5(g)", "rev-vdW-DF2": [6.74, 6.74, -53.0, -40.6, -32.0], "r²SCAN+rVV10": [7.4, 7.4, -59.9, -46.4, -36.9], "optB88-vdW": [6.97, 6.97, -55.4, -42.6, -33.7], "RPBE": [5.47, 5.47, -39.4, -29.4, -22.4], "log10_prefactor": 18.7}]}, "by_thermodynamics": {"about": "Each reactant's most favourable overall reaction by itself or with the film, whatever its rate, among the calculated solids and this network's gases, by rev-vdW-DF2's free energy at 300 °C.", "RhF6": {"reaction": "21/4 RhSi(s) + RhF6(g) → 5/4 Rh5Si3(s) + 3/2 SiF4(g)", "electronic energy, and free energy at 200, 300 and 400 °C with each gas at 1 bar, in eV": {"rev-vdW-DF2": [-13.65, -14.09, -14.18, -14.28], "r²SCAN+rVV10": [-14.21, -14.65, -14.74, -14.84], "optB88-vdW": [-13.75, -14.18, -14.28, -14.37], "RPBE": [-13.3, -13.74, -13.84, -13.93]}, "agreement": "The functionals agree on the sign at 300 °C, where they differ by up to 0.90 eV, or 6% of its mean size."}, "SiH2I2": {"reaction": "3/2 RhSi(s) + SiH2I2(g) → 1/2 Rh3Si4(s) + 1/2 SiI4(g) + H2(g)", "electronic energy, and free energy at 200, 300 and 400 °C with each gas at 1 bar, in eV": {"rev-vdW-DF2": [-0.13, -0.3, -0.33, -0.36], "r²SCAN+rVV10": [-0.1, -0.28, -0.31, -0.34], "optB88-vdW": [-0.08, -0.25, -0.28, -0.31], "RPBE": [0.03, -0.14, -0.17, -0.2]}, "agreement": "The functionals agree on the sign at 300 °C, where they differ by up to 0.16 eV, or 59% of its mean size."}}, "decomposition_in_the_gas": {"method": "Single points in Gaussian bases in our DFT code, on PBE0-D3(BJ) structures, for the single steps that a search with the learned potential OrbMol-v2 found likeliest. Saddles have transition-state theory's rates, and bonds that break without one a ceiling, from rejoining at every collision. The rates are for 10 Pa of the vapour in 100 Pa of N2, and are forward ones alone, so less is lost where the products rejoin. Surfaces, chains and routes of several steps aren't counted, and can be far faster. Against 5 measured rates of silanes' and aluminium alkyls' eliminations at high pressure, the rates were off by a mean factor of 18.1 in ωB97M-V, 19.8 in PBE0-D3(BJ) and 86.0 in r²SCAN-D4. As free-energy barriers, in ωB97M-V, 8 differences between them of over 0.2 eV (0.68 on average) were 29% off, and 100% had the right sign. So ωB97M-V missed our pass mark (tenfold, with differences under 50% off and 85% right in sign). No transition metal's rate was checked, nor the slowing at low pressure. These rates aren't in the simulation.", "RhF6": {"fastest_at_400_°C": "RhF6 → RhF5 + F", "doubts": ["The total lacks RhF6 → RhF4 + F2, which has no rate but may be faster."], "log10 of a ceiling on the calculated channels' forward rate per second at 200, 300 and 400 °C": {"ωB97M-V": [-1.2, 1.2, 2.8], "PBE0-D3(BJ)": [-3.8, -0.8, 1.2], "r²SCAN-D4": [-11.2, -6.3, -3.1], "ωB97M(2)": [-4.0, -0.9, 1.1], "CCSD(T)": [-1.9, 0.7, 2.3]}}, "SiH2I2": {"fastest_at_400_°C": "SiH2I2 → SiHI + HI", "log10 of the calculated channels' forward rate per second at 200, 300 and 400 °C": {"ωB97M-V": [-13.2, -8.7, -5.7], "PBE0-D3(BJ)": [-14.2, -9.5, -6.2], "r²SCAN-D4": [-14.1, -9.3, -6.1], "ωB97M(2)": [-13.8, -9.3, -6.1], "CCSD(T)": [-13.5, -9.0, -5.8]}}}}, "simulated_growth": {"about": "Simulated every 25 °C. Growth is the metal's atoms a nm² in the last cycle, and counts from 0.15. It's unlimited, as in chemical vapour deposition, if it's over 30 or if a dose of the precursor by itself still deposits over a quarter as much after 200 to 1,900 s of it, on the shared steps, which lack any traps or routes that this cycle's add. That deposit may then still be changing, by tenfold or more. What one reactant deposits otherwise is named at about that share, and etching is a net loss of the metal. Such rates assume an endless supply of gas. Self-limited growth needn't be saturated, since the cycle may clear the residues that stop a reactant by itself. A window is where growth is self-limited, the metal's share of the deposit is within 9 at.% of the film's, the precursor doesn't go on depositing with its residues, and no foreign solid is named. One is named only if it's favoured at the end of every dose (in unlimited growth, of the precursor's), among the elements and the incomplete set of compounds, nearly all binary, that were calculated. The face also has to hold over one atom a nm² of each of its foreign elements, even if only in whole ligands, so a solid may be favoured within a window too. Of several, the one that gains most for each of its atoms is named, though another may be more stable. Where the cycles swing, and no solid passes that test in all of them, one that passes it in over half of them is named. All four functionals put every checked deposition from a halide, a carbonyl or RuO4 too far uphill, by about half of its enthalpy's mean size, so a lack of growth, or etching, may be false even where they agree.", "doubt": "At 325 to 350 °C in optB88-vdW the cycles don't settle, but swing, and their mean is given. Such swings need the model's uniform layer, and may not be real. Up to 400 °C the film is etched as RhF5 in only some functionals (275 to 400 °C in RPBE), so that may be their error. In rev-vdW-DF2 at 300 to 400 °C a dose converts or removes nearly all of the main solid in the one layer within reach, so with a deeper reach it might go on. Near or below the simulated amounts of F*, DFT's layers rebuild the face or react, so their saturation is unsure, and a real face may go on reacting. Whether rev-vdW-DF2 has a window rests on which adsorbates are assumed to crowd each other.", "rev-vdW-DF2": {"°C": [100, 150, 200, 250, 300, 350, 400], "Rh in a cycle": [0, 0, 0, 0.49, 2.6, 8.3, 10], "Si in a cycle": [0, 0, 0, 0, 2.2, 9.2, 14], "Rh from the precursor alone": [0, 0, 0, 0, 0, 0, 0], "where_the_layer_swings_from_cycle_to_cycle_so_that_the_last_ones'_mean_is_given": "325 °C", "at_200_°C_where_the_cycles_give_no_growth": {"left_on_each_nm2": {"F*": 19, "I*": 2.9, "RhI2*": 1.2, "RhI3*": 0.57}, "most_limiting_step": "SiH2I2* → SiHI2* + H*, in the dose and purge of SiH2I2. Its barrier on the bare face is 0.04 eV. Made ten times faster both ways, it raises the growth a few cycles later from 1.5e-05 to 0.1, the most of 41 tried that pile up no residue. Over the last 20 of 200 more cycles the mean growth is 0.085 with that haste, and 5e-06 without."}}, "r²SCAN+rVV10": {"°C": [100, 150, 200, 250, 300, 350, 400], "Rh in a cycle": [0, 0, 0, 0, 0.27, 1.4, 10], "Si in a cycle": [0, 0, 0, 0, 0, 0, 14], "Rh from the precursor alone": [0, 0, 0, 0, 0, 0, 0], "at_275_°C_where_the_cycles_give_no_growth": {"left_on_each_nm2": {"F*": 19, "I*": 2.1, "RhI2*": 1.2, "RhI3*": 0.87}, "most_limiting_step": "2 I* → I2*, in the dose and purge of SiH2I2. Its barrier on the bare face is 1.85 eV. Made ten times faster both ways, it raises the growth a few cycles later from 0.031 to 0.22, the most of 26 tried that pile up no residue. Over the last 20 of 200 more cycles the mean growth is 0.21 with that haste, and 0.027 without."}}, "optB88-vdW": {"°C": [100, 150, 200, 250, 300, 350, 400], "Rh in a cycle": [0, 0, 0, 0.39, 1.9, 6.5, 10], "Si in a cycle": [0, 0, 0, 0, 0, 6.3, 14], "Rh from the precursor alone": [0, 0, 0, 0, 0, 0, 0], "where_the_layer_swings_from_cycle_to_cycle_so_that_the_last_ones'_mean_is_given": "325 to 350 °C", "at_225_°C_where_the_cycles_give_no_growth": {"left_on_each_nm2": {"F*": 18, "RhI2*": 2.0, "I*": 1.7, "RhI3*": 0.33}, "most_limiting_step": "SiH2I2* → SiHI2* + H*, in the dose and purge of SiH2I2. Its barrier on the bare face is 0.07 eV. Made ten times faster both ways, it raises the growth a few cycles later from 0.14 to 0.36, the most of 20 tried that pile up no residue. Over the last 20 of 200 more cycles the mean growth is 0.36 with that haste, and 0.14 without."}}, "RPBE": {"°C": [100, 150, 200, 250, 300, 350, 400], "Rh in a cycle": [0, 0, 0, -0.022, -0.71, -7.5, -7.5], "Si in a cycle": [0, 0, 0, -0.022, -0.71, -7.5, -7.5], "Rh from the precursor alone": [0, 0, 0, -0.16, "etches all within reach", "etches all within reach", "etches all within reach"], "at_250_°C_where_the_cycles_give_no_growth": {"left_on_each_nm2": {"F*": 19, "I*": 3.8}}}, "rev-vdW-DF2, if every adsorbate crowds every other": {"50 to 75 °C": "no growth of RhSi", "100 to 475 °C": "no growth of RhSi, with solid RhF3 favoured", "500 to 625 °C": "no growth of RhSi", "650 °C": "etching"}, "rev-vdW-DF2, if a metal atom can join or leave the film with one halogen, as at a kink": {"50 to 75 °C": "no growth of RhSi", "100 to 175 °C": "no growth of RhSi, with solid RhF3 favoured", "200 °C": "no growth of RhSi", "225 to 300 °C": "self-limited growth, off the film's composition", "325 to 450 °C": "self-limited growth; a dose converts or removes nearly all of the main solid within reach, so the amounts may depend on that assumed depth", "475 to 650 °C": "etching; a dose converts or removes nearly all of the main solid within reach, so the amounts may depend on that assumed depth"}}, "one_simulated_cycle": {"about": "Cycle 96 of rev-vdW-DF2's simulation at 350 °C, on each nm². Only the largest amounts are given.", "doses": [{"dose": "RhF6", "gases_given_off_less_taken_up": {"RhF6(g)": -25, "RhF5(g)": 15, "SiF4(g)": 13, "RhF4(g)": 0.91, "SiI4(g)": 0.58, "SiF2(g)": 0.55}, "left_after_its_purge": {"F*": 16, "I*": 0.14, "Rh*": 0.061}, "change_in_solids": {"Rh(s)": 11, "RhSi(s)": -5.0, "Rh2Si(s)": 2.1, "Rh3Si4(s)": -0.71}}, {"dose": "SiH2I2", "gases_given_off_less_taken_up": {"SiH2I2(g)": -41, "H2(g)": 40, "SiI4(g)": 13, "I2(g)": 13, "SiF4(g)": 2.5, "HI(g)": 1.9, "SiF2(g)": 1.6}, "left_after_its_purge": {"Si*": 7.4, "F*": 1.7, "I*": 1.3, "SiI*": 0.93, "SiI2*": 0.1}, "change_in_solids": {"Rh(s)": -11, "RhSi(s)": 11, "Rh2Si(s)": -2.1, "Rh3Si4(s)": 1.6}}]}, "simulated_window_up_to_400_°C": {"rev-vdW-DF2": "300 to 400 °C", "r²SCAN+rVV10": "375 to 400 °C", "optB88-vdW": "325 to 400 °C", "RPBE": "none", "agreement": "The functionals disagree on whether there is one.", "rev-vdW-DF2, if every adsorbate crowds every other": "none", "rev-vdW-DF2, if a metal atom can join or leave the film with one halogen, as at a kink": "325 to 400 °C", "caveat": "Within rev-vdW-DF2's window, a long dose of the precursor by itself favours solid RhF3. It might go on decomposing on that solid, which the model can't show, so a real window may end far lower.", "solids_within_a_cycle": "At 350 °C rev-vdW-DF2 favours solid RhF3 after RhF6, by 0.38 eV an atom. The model keeps such atoms on top, for another dose to remove, so a real film may be less pure, or that solid.", "self-limited growth, without the window's other conditions": {"rev-vdW-DF2": "225 to 400 °C", "r²SCAN+rVV10": "300 to 400 °C", "optB88-vdW": "250 to 400 °C", "RPBE": "none"}}}